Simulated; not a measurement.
{"film": "amorphous In–Zn oxide (In:Zn = 1:3)", "defect": "an oxygen vacancy", "method": "Plane-wave PAW DFT in VASP 6.6.1, with the potentials In_d, Ga_d_GW, Zn, O and H, at 450 eV, in a periodic amorphous cell of about 72 metal atoms, made self-consistent at the one k-point (¼, ¼, ¼). Each run begins with a rough one in PBEsol, which in a charged cell gives a BRMIX warning, as it starts from neutral atoms. Every run is a single point at a structure that r²SCAN relaxed in our DFT code, in a cell that a learned potential had quenched. A defect's structure is a minimum from a search about one site. It needn't be the lowest there, nor its charge the stable one. The cell has one defect for about 100 O, and a uniform background cancels any charge. Its O are matched to the perfect film's by the least movement, which also names any vacant site, and a distance from the defect is from the nearest of that site and its H. The O K edge is the absorption of X-rays by one O's 1s electron, in the dipole approximation, as the mean of three polarisations. The cell is made self-consistent, without spin, with a whole 1s electron or half of one taken from that O and from the cell, in the meta-GGA r²SCAN or LAK. With that density held, the empty levels are found at four special k-points. A line's energy is its level, plus the cost in total energy of the whole hole in the same functional, plus one constant for each method, which puts crystalline ZnO's highest peak at 537.6 eV, the median of seven published spectra, which span 1.1 eV. Lines are Gaussians, 1 eV wide at half height, and there are no vibrations or excitations of a second electron. Everything is for 528 to 548 eV. The edge is where the cross-section first reaches 0.25 Mb, the mean energy is weighted by it, and a peak is a maximum that stands out by 3% of the highest. An initial-state shift is the depth of r²SCAN's 1s level with no hole, less the mean in the perfect cell. For that, the levels of the half of the atoms that lie furthest from the defect are aligned with the perfect cell's. The O is the hydroxyl's, or at a vacancy the one within 4 Å whose level the vacancy changes most, up or down. It's compared with the O at the same site of the perfect film. A film's spectrum would be the mean over all its O. The initial-state shifts aren't corrected for the charged defect's periodic images or background. In, Ga and Zn count as bonded to O within 2.65, 2.35 and 2.5 Å, and to H within 2.45, 2.2 and 2.25, and H to O within 1.3.", "film's_making": "The film is modelled by 7 cubic, periodic and stoichiometric cells of 153 atoms, with no surface and no hydrogen of their own. A learned potential cooled each from a melt, at 30 K/ps from 1,900 to 700 K, at no pressure. Most compositions were cooled more slowly, but those like this one then tend to crystallise. 3 more of this film's cells were dropped for beginning to crystallise. r²SCAN relaxed the cells to zero pressure, though a cube keeps a shear stress of about 1 GPa, and aged them: it put a vacancy (neutral, and +2) or a proton at each O, or a hydride beside each metal atom, relaxed, undid that and relaxed again, and kept any form that was over 0.04 eV lower with no O–O or metal–metal bond. A wider search can still find lower ones. A sputtered or ALD film isn't made so, and its structure may differ.", "known_errors": "At three sites in r²SCAN with a whole hole, a 3×3×3 mesh in place of the four k-points changed the cross-section by 1% on average, and moved the edge and peaks by at most 0.1 eV, though a faint peak can come or go. No larger cell was tried, and no second code has repeated a spectrum.", "lab_check": "Six measured peaks of crystalline β-Ga₂O₃, In₂O₃ and Mg(OH)₂ were compared with our nearest ones. On the scale that we had fixed beforehand, from the highest peaks of ZnO and MgO, r²SCAN's with a whole hole were 1.0 eV off on average, or 30% of the peaks' spacing, which misses our bar of 15%. That matched different peaks of MgO, so after seeing the spectra we set the scale here on ZnO alone. On it the miss is 0.5 eV (15%) with a whole hole in either functional, which is no fresh test. Half a hole does as well on the oxides, but gives no separate first peak in the hydroxide. The heights weren't checked, and we found no measured spectrum of a film like these or of a defect.", "series": "O K edges: oxygen vacancies in amorphous In–Zn oxide (In:Zn = 1:3)", "cell": {"name": "cell 2, site 141", "atoms_with_no_defect": "In18 Zn54 O81", "side_Å": 12.27, "film's_density_g/cm³": 6.03}, "charge": "+2", "metals_about_the_vacant_site_in_the_perfect_film": "In3Zn", "atoms_within_4_Å_of_the_defect_or_described_below,_by_their_numbers_in_this_cell,_xyz_in_Å": "the vacant site: 0.00 0.00 0.00; Zn 34: -0.03 -1.48 0.80; O 114: -1.12 -1.22 -0.95; O 86: 0.99 -0.25 1.88; In 6: 1.23 1.87 1.26; In 1: 0.33 -1.00 -2.45; In 15: -2.80 -0.36 0.09; O 111: 0.11 1.13 -2.71; O 120: 0.00 2.99 -0.15; O 121: -1.81 -1.86 1.64; O 94: 1.37 -2.75 0.43; O 125: 2.56 1.71 -0.51; Zn 49: 1.13 2.46 -1.76; O 115: -2.76 1.48 -0.93; O 99: 2.38 -1.14 -1.95; O 90: -0.40 1.81 2.74; Zn 44: 2.95 -0.40 2.06; Zn 39: -1.79 1.64 -2.74; Zn 70: 3.57 0.13 -0.89; Zn 18: 0.15 0.16 3.71; Zn 57: -1.99 3.17 -0.20; Zn 32: -2.35 1.58 2.65; Zn 25: -2.43 -2.84 -1.30", "about_this_form": ["The film doesn't go back once this defect is undone, so its changes include a lasting rearrangement."], "O": "atom 86", "is": "the most changed O within 4 Å", "neighbours_(and_how_many_O_each_metal_has)": "Zn at 1.93 Å (4 O), Zn at 1.98 Å (4 O), Zn at 2.05 Å (4 O), In at 2.22 Å (6 O)", "from_the_defect_Å": 2.14, "in_the_perfect_film": "Zn at 1.93 Å (4 O), Zn at 1.98 Å (4 O), Zn at 2.00 Å (5 O), Zn at 2.18 Å (5 O)", "moved_from_there_Å": 1.69, "initial-state_shift_in_r²SCAN_eV": 0.08, "of_which_the_change_from_the_perfect_film_eV": 0.44, "absorption_in_the_perfect_film": {"cross-section_in_Mb_at_every_0.5_eV_from_528_eV": {"r²SCAN, whole hole": "0.00 0.00 0.00 0.00 0.01 0.03 0.08 0.16 0.29 0.43 0.61 0.79 0.90 0.90 0.91 0.88 0.86 0.94 0.96 0.91 0.79 0.72 0.65 0.58 0.58 0.52 0.44 0.40 0.38 0.35 0.30 0.27 0.27 0.28 0.29 0.29 0.30 0.34 0.39 0.42 0.43", "r²SCAN, half a hole": "0.00 0.00 0.00 0.01 0.03 0.07 0.14 0.22 0.32 0.43 0.58 0.74 0.83 0.90 0.93 0.89 0.95 1.06 1.16 1.15 1.07 0.94 0.81 0.81 0.76 0.65 0.59 0.57 0.52 0.43 0.36 0.34 0.34 0.34 0.33 0.33 0.36 0.41 0.45 0.47 0.48", "LAK, whole hole": "0.00 0.00 0.00 0.00 0.01 0.03 0.08 0.18 0.30 0.45 0.61 0.78 0.87 0.86 0.88 0.85 0.84 0.92 0.93 0.88 0.76 0.68 0.62 0.55 0.56 0.51 0.43 0.39 0.37 0.34 0.29 0.26 0.26 0.28 0.28 0.28 0.29 0.33 0.38 0.41 0.42"}, "peaks_in_eV_(and_Mb)": {"r²SCAN, whole hole": "535.1 (0.91), 536.8 (0.96)", "r²SCAN, half a hole": "534.8 (0.93), 537.2 (1.18)", "LAK, whole hole": "535.1 (0.88), 536.8 (0.93)"}, "edge_eV": {"r²SCAN, whole hole": 531.86, "r²SCAN, half a hole": 531.65, "LAK, whole hole": 531.8}, "mean_energy_eV": {"r²SCAN, whole hole": 538.39, "r²SCAN, half a hole": 538.6, "LAK, whole hole": 538.35}}, "absorption_with_the_defect": {"cross-section_in_Mb_at_every_0.5_eV_from_528_eV": {"r²SCAN, whole hole": "0.00 0.00 0.00 0.00 0.00 0.02 0.07 0.20 0.40 0.63 0.83 0.90 0.94 0.90 0.79 0.76 0.75 0.72 0.71 0.61 0.51 0.44 0.44 0.48 0.52 0.55 0.55 0.56 0.55 0.53 0.52 0.49 0.45 0.42 0.43 0.43 0.41 0.40 0.39 0.37 0.37", "r²SCAN, half a hole": "0.00 0.00 0.00 0.00 0.02 0.06 0.15 0.28 0.43 0.61 0.78 0.95 1.03 0.94 0.86 0.85 0.86 0.94 0.90 0.76 0.62 0.55 0.56 0.59 0.61 0.61 0.64 0.66 0.65 0.66 0.62 0.56 0.52 0.52 0.53 0.51 0.47 0.45 0.42 0.41 0.45", "LAK, whole hole": "0.00 0.00 0.00 0.00 0.01 0.02 0.09 0.25 0.46 0.69 0.84 0.88 0.90 0.85 0.76 0.74 0.72 0.68 0.67 0.58 0.49 0.43 0.42 0.45 0.49 0.53 0.53 0.53 0.53 0.51 0.51 0.48 0.43 0.39 0.41 0.42 0.40 0.39 0.38 0.36 0.36"}, "peaks_in_eV_(and_Mb)": {"r²SCAN, whole hole": "534.1 (0.94), 541.7 (0.56)", "r²SCAN, half a hole": "533.9 (1.03), 536.6 (0.95), 542.4 (0.66)", "LAK, whole hole": "534.0 (0.90), 541.7 (0.54)"}, "edge_eV": {"r²SCAN, whole hole": 531.64, "r²SCAN, half a hole": 531.4, "LAK, whole hole": 531.51}, "mean_energy_eV": {"r²SCAN, whole hole": 538.73, "r²SCAN, half a hole": 538.82, "LAK, whole hole": 538.65}}, "change_from_the_perfect_film_eV": {"edge": {"r²SCAN, whole hole": -0.22, "r²SCAN, half a hole": -0.25, "LAK, whole hole": -0.29}, "mean energy": {"r²SCAN, whole hole": 0.33, "r²SCAN, half a hole": 0.22, "LAK, whole hole": 0.3}}, "run_times": ["r²SCAN ground state, with core levels and field gradients, in VASP, 2 runs (152 to 153 atoms): 319 to 330 s each on 16 vCPUs (AMD EPYC, Intel Xeon).", "r²SCAN single point with a core hole, and its absorption at that density, in VASP, 2 runs (152 to 153 atoms): 1,576 to 1,629 s each on 16 vCPUs (AMD EPYC).", "r²SCAN single point with half a core hole, and its absorption at that density, in VASP, 2 runs (152 to 153 atoms): 1,276 to 1,350 s each on 16 vCPUs (AMD EPYC).", "LAK single point with a core hole, and its absorption at that density, in VASP, 2 runs (152 to 153 atoms): 907 to 1,660 s each on 16 vCPUs (AMD EPYC).", "LAK ground state, with core levels and field gradients, in VASP, 2 runs (152 to 153 atoms): 454 to 604 s each on 16 vCPUs (AMD EPYC, Intel Xeon)."]}